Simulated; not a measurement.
{"formula": "Sr5Br8Cl2", "space_group": "P4/n", "property": "phonon spectrum", "method": {"name": "harmonic phonons by finite displacements in r²SCAN+rVV10", "program": "The DFT code for the forces and phonopy 4.13 for the interpolation, with our own scripts for the force constants and sums", "known_error": "In our tests of r²SCAN on insulators without moments, the highest optical frequency at Γ, without any longitudinal shift, was typically 1.3% from the measured one (91 crystals) and the entropy at 298 K 1.2% (62), with nine in ten within about 6 and 4%, but one soft polar mode was 30% too low."}, "notes": ["The force constants are from frozen waves at 6 distinct wavevectors, on a superlattice that is at least 13 Å across.", "The LO–TO splitting is from Born charges and ε∞ found by perturbation theory with r²SCAN.", "The sums over the modes are given whether or not the crystal survives to each temperature, and leave out anharmonicity and thermal expansion.", "An instability between the calculated wavevectors could be missed, as could a weak one to a uniform strain.", "The Debye temperature is that of a Debye spectrum with the same mean frequency, and can lie far from the usual one, which rests on the sound waves.", "The dispersion's lines are in the reciprocal axes of the conventional cell, and run from Γ up to the wave that doubles the primitive cell. A point with * is interpolated, which is least sure for the lowest branches, and can make a real mode imaginary. At ζ = 0 the longitudinal modes have their shift for that direction.", "The remaining notes are on the crystal's structure and ground state.", "The gap of a halide in r²SCAN+rVV10 is typically 25 to 35% too narrow, by our tests."], "values": {"has_imaginary_modes": false, "highest_frequency_cm-1": 215, "optical_frequencies_at_gamma_cm-1": [48, 48, 50, 52, 54, 54, 56, 56, 58, 58, 58, 61, 68, 71, 71, 71, 71, 71, 71, 73, 77, 77, 77, 80, 81, 81, 86, 86, 92, 92, 92, 92, 95, 97, 98, 98, 98, 98, 98, 99, 101, 102, 103, 105, 106, 106, 108, 109, 109, 109, 114, 114, 114, 120, 121, 121, 124, 125, 126, 129, 129, 129, 133, 133, 133, 136, 137, 144, 144, 144, 144, 147, 147, 148, 150, 162, 163, 175, 175, 176, 176, 188, 188, 202, 202, 214, 215], "frequencies_at_zone_boundary_cm-1": {"X": [27, 27, 30, 30, 49, 49, 52, 52, 56, 56, 57, 57, 59, 59, 61, 61, 66, 66, 72, 72, 73, 73, 75, 75, 79, 79, 84, 84, 86, 86, 87, 87, 90, 90, 92, 92, 94, 94, 96, 96, 97, 97, 103, 103, 105, 105, 107, 107, 108, 108, 110, 110, 112, 112, 115, 115, 120, 120, 123, 123, 128, 128, 128, 128, 133, 133, 134, 134, 137, 137, 144, 144, 146, 146, 148, 148, 157, 157, 165, 165, 175, 175, 176, 176, 194, 194, 206, 206, 215, 215], "Z": [36, 36, 45, 46, 46, 49, 52, 54, 54, 55, 55, 57, 57, 64, 64, 65, 66, 66, 66, 68, 68, 69, 69, 76, 76, 76, 80, 82, 82, 83, 86, 86, 89, 91, 92, 92, 93, 95, 98, 98, 99, 99, 100, 101, 102, 105, 106, 107, 107, 111, 111, 114, 117, 117, 117, 120, 121, 121, 121, 122, 122, 129, 131, 131, 133, 136, 136, 137, 138, 142, 146, 146, 148, 148, 150, 152, 152, 159, 179, 179, 179, 179, 186, 186, 186, 186, 186, 187, 198, 199], "M": [36, 36, 38, 38, 40, 40, 40, 40, 58, 58, 59, 59, 61, 61, 65, 65, 67, 67, 70, 70, 75, 75, 78, 78, 78, 78, 82, 82, 83, 83, 85, 85, 90, 90, 90, 90, 94, 94, 95, 95, 100, 100, 101, 101, 102, 102, 106, 106, 107, 107, 108, 108, 112, 112, 120, 120, 124, 124, 126, 126, 128, 128, 129, 129, 131, 131, 132, 132, 136, 136, 141, 141, 146, 146, 152, 152, 153, 153, 173, 173, 175, 175, 176, 176, 186, 186, 207, 207, 215, 215], "R": [40, 40, 42, 42, 49, 49, 52, 52, 55, 55, 58, 58, 59, 59, 61, 61, 66, 66, 68, 68, 72, 72, 73, 73, 77, 77, 81, 81, 85, 85, 88, 88, 89, 89, 92, 92, 92, 92, 95, 95, 98, 98, 100, 100, 104, 104, 108, 108, 109, 109, 111, 111, 113, 113, 116, 116, 120, 120, 122, 122, 128, 128, 132, 132, 134, 134, 139, 139, 143, 143, 146, 146, 148, 148, 150, 150, 155, 155, 179, 179, 179, 179, 184, 184, 185, 185, 193, 193, 194, 194], "A": [41, 41, 45, 45, 50, 50, 50, 50, 52, 52, 60, 60, 61, 61, 61, 61, 64, 64, 68, 68, 73, 73, 76, 76, 79, 79, 79, 79, 81, 81, 82, 82, 90, 90, 90, 90, 95, 95, 97, 97, 100, 100, 102, 102, 105, 105, 105, 105, 107, 107, 109, 109, 114, 114, 117, 117, 121, 121, 122, 122, 123, 123, 127, 127, 135, 135, 144, 144, 146, 146, 146, 146, 147, 147, 150, 150, 156, 156, 179, 179, 179, 179, 186, 186, 188, 188, 190, 190, 192, 192]}, "dispersion_cm-1": {"(ζ, 0, 0)": {"ζ = 0": [0, 0, 0, 48, 48, 50, 52, 54, 54, 56, 56, 57, 58, 58, 61, 68, 71, 71, 71, 71, 71, 72, 73, 77, 77, 80, 81, 81, 82, 86, 86, 92, 92, 92, 93, 95, 97, 98, 98, 98, 99, 99, 101, 101, 102, 103, 105, 106, 106, 108, 109, 109, 111, 114, 114, 114, 120, 121, 124, 125, 125, 126, 129, 129, 133, 133, 133, 136, 137, 137, 144, 144, 144, 147, 147, 148, 150, 162, 163, 166, 175, 175, 176, 176, 188, 202, 202, 210, 214, 215], "ζ = 1/4*": [14, 15, 27, 40, 43, 49, 50, 52, 55, 56, 58, 58, 60, 62, 63, 65, 67, 68, 69, 72, 73, 74, 76, 76, 77, 80, 81, 82, 85, 86, 88, 88, 90, 91, 92, 93, 93, 96, 97, 98, 98, 101, 101, 102, 102, 104, 105, 105, 107, 108, 109, 112, 112, 113, 114, 118, 119, 121, 123, 125, 125, 125, 130, 131, 132, 133, 133, 136, 137, 137, 143, 144, 145, 146, 148, 148, 152, 161, 163, 166, 175, 175, 176, 176, 189, 199, 203, 209, 214, 215], "ζ = 1/2": [27, 27, 30, 30, 49, 49, 52, 52, 56, 56, 57, 57, 59, 59, 61, 61, 66, 66, 72, 72, 73, 73, 75, 75, 79, 79, 84, 84, 86, 86, 87, 87, 90, 90, 92, 92, 94, 94, 96, 96, 97, 97, 103, 103, 105, 105, 107, 107, 108, 108, 110, 110, 112, 112, 115, 115, 120, 120, 123, 123, 128, 128, 128, 128, 133, 133, 134, 134, 137, 137, 144, 144, 146, 146, 148, 148, 157, 157, 165, 165, 175, 175, 176, 176, 194, 194, 206, 206, 215, 215]}, "(ζ, ζ, 0)": {"ζ = 0": [0, 0, 0, 48, 48, 50, 52, 54, 54, 56, 56, 57, 58, 58, 61, 68, 71, 71, 71, 71, 71, 72, 73, 77, 77, 80, 81, 81, 82, 86, 86, 92, 92, 92, 93, 95, 97, 98, 98, 98, 99, 99, 101, 101, 102, 103, 105, 106, 106, 108, 109, 109, 111, 114, 114, 114, 120, 121, 124, 125, 125, 126, 129, 129, 133, 133, 133, 136, 137, 137, 144, 144, 144, 147, 147, 148, 150, 162, 163, 166, 175, 175, 176, 176, 188, 202, 202, 210, 214, 215], "ζ = 1/4*": [20, 20, 38, 40, 41, 43, 46, 53, 55, 57, 57, 59, 60, 61, 63, 63, 67, 68, 68, 71, 73, 75, 76, 79, 80, 82, 82, 84, 84, 85, 87, 88, 88, 90, 91, 91, 93, 93, 97, 98, 98, 99, 101, 102, 103, 104, 104, 104, 106, 107, 110, 111, 112, 117, 117, 117, 119, 123, 123, 125, 125, 126, 130, 131, 131, 133, 133, 135, 137, 138, 142, 143, 145, 147, 148, 150, 152, 159, 165, 169, 175, 175, 176, 176, 187, 196, 204, 209, 215, 215], "ζ = 1/2": [36, 36, 38, 38, 40, 40, 40, 40, 58, 58, 59, 59, 61, 61, 65, 65, 67, 67, 70, 70, 75, 75, 78, 78, 78, 78, 82, 82, 83, 83, 85, 85, 90, 90, 90, 90, 94, 94, 95, 95, 100, 100, 101, 101, 102, 102, 106, 106, 107, 107, 108, 108, 112, 112, 120, 120, 124, 124, 126, 126, 128, 128, 129, 129, 131, 131, 132, 132, 136, 136, 141, 141, 146, 146, 152, 152, 153, 153, 173, 173, 175, 175, 176, 176, 186, 186, 207, 207, 215, 215]}, "(0, 0, ζ)": {"ζ = 0": [0, 0, 0, 48, 48, 50, 52, 54, 55, 56, 56, 57, 58, 58, 61, 68, 71, 71, 71, 71, 71, 73, 73, 77, 77, 79, 81, 81, 81, 86, 86, 92, 92, 92, 92, 95, 97, 98, 98, 98, 99, 99, 101, 101, 102, 105, 106, 106, 108, 109, 109, 109, 109, 114, 114, 114, 120, 121, 121, 124, 125, 126, 129, 129, 129, 133, 133, 133, 136, 138, 144, 144, 144, 147, 147, 148, 150, 153, 162, 175, 175, 176, 176, 188, 188, 201, 202, 202, 214, 215], "ζ = 1/4*": [22, 22, 35, 47, 47, 50, 52, 54, 54, 54, 57, 59, 60, 61, 61, 64, 66, 66, 70, 72, 72, 72, 73, 76, 76, 76, 79, 80, 80, 84, 89, 89, 91, 92, 93, 93, 96, 98, 99, 99, 99, 101, 101, 101, 101, 106, 106, 106, 107, 109, 111, 111, 112, 116, 117, 117, 118, 121, 121, 122, 124, 127, 131, 131, 134, 135, 135, 137, 139, 142, 144, 144, 144, 147, 147, 147, 152, 154, 168, 176, 176, 177, 177, 186, 186, 196, 196, 198, 207, 209], "ζ = 1/2": [36, 36, 45, 46, 46, 49, 52, 54, 54, 55, 55, 57, 57, 64, 64, 65, 66, 66, 66, 68, 68, 69, 69, 76, 76, 76, 80, 82, 82, 83, 86, 86, 89, 91, 92, 92, 93, 95, 98, 98, 99, 99, 100, 101, 102, 105, 106, 107, 107, 111, 111, 114, 117, 117, 117, 120, 121, 121, 121, 122, 122, 129, 131, 131, 133, 136, 136, 137, 138, 142, 146, 146, 148, 148, 150, 152, 152, 159, 179, 179, 179, 179, 186, 186, 186, 186, 186, 187, 198, 199]}}, "density_of_states": {"bin_width_cm-1": 20, "percent_of_modes": [0, 3, 11, 15, 17, 17, 14, 10, 6, 5, 3]}, "mean_frequency_cm-1": 108, "mean_frequency_by_element_cm-1": {"Sr": 106, "Br": 96, "Cl": 166}, "debye_temperature_of_the_mean_frequency_K": 208, "widest_gap_cm-1": 0, "zero_point_energy_meV_per_atom": 20.2, "vibrational_free_energy_meV_per_atom": {"50 K": 19, "100 K": 12, "200 K": -16, "298 K": -56, "600 K": -223, "1000 K": -504}, "vibrational_entropy_J_per_K_mol_atoms": {"50 K": 7.2, "100 K": 18.8, "200 K": 34.1, "298 K": 43.7, "600 K": 60.9, "1000 K": 73.6}, "isochoric_heat_capacity_J_per_K_mol_atoms": {"50 K": 12.5, "100 K": 20.1, "200 K": 23.6, "298 K": 24.3, "600 K": 24.8, "1000 K": 24.9}, "isochoric_specific_heat_at_298_K_J_per_g_K": 0.317, "mean_on_site_force_constant_N_per_m": {"Sr": 66, "Br": 48, "Cl": 62}, "rms_displacement_along_one_axis_at_298_K_Å": {"Sr": 0.12, "Br": 0.13, "Cl": 0.119}, "rms_displacement_along_one_axis_at_0_K_Å": {"Sr": 0.047, "Br": 0.051, "Cl": 0.057}, "rms_displacement_by_axis_at_298_K_Å": {"Sr": {"c": 0.123, "perpendicular to c": 0.118}, "Br": {"c": 0.137, "perpendicular to c": 0.127}, "Cl": {"c": 0.117, "perpendicular to c": 0.12}}}, "structure": {"origin_choice": 2, "cell": {"a": 11.449, "c": 6.93}, "sites": [["Sr", "2c", 0.25, 0.25, 0.1331], ["Sr", "8g", 0.0966, 0.6053, 0.2496], ["Br", "8g", 0.0366, 0.3403, 0.3711], ["Br", "8g", 0.0397, 0.1606, 0.8859], ["Cl", "2a", 0.25, 0.75, 0], ["Cl", "2b", 0.25, 0.75, 0.5]], "relaxed_in": "r²SCAN+rVV10", "starting_structure": "a calculated one from the Materials Project"}, "ground_state": {"method": "r²SCAN+rVV10", "program": "dft", "energy_above_hull_meV_per_atom": 0, "magnetic_order": "none"}, "notes_on_the_results": {"notes": ["The optical frequencies at Γ are without the shift of the longitudinal modes, which takes none above the highest.", "The zone's boundary is listed only where a wave doubles the cell. The softest mode there has 57% of its kinetic energy on Br and 37% on Sr, and moves the atoms mostly along c.", "The spectrum has no gap wider than 6 cm⁻¹."]}, "run_times": {"this_property": ["r²SCAN+rVV10 single point (30 atoms, 16 k-points): 44 s on 4 vCPUs (AMD EPYC).", "r²SCAN+rVV10 single point, 106 runs: from 12 s (30 atoms, 16 k-points) to 51 s (60 atoms, 2×2×2 k-mesh) on 16 vCPUs, summing to 48 min.", "r²SCAN DFPT permittivity and Born charges with their ground state (30 atoms, 12 k-points, further k-points of its own for the field's response): 29 s on 16 vCPUs (AMD EPYC).", "phonopy, phonon spectrum and thermal properties from given force constants (30 atoms): 7 s on 4 vCPUs (Intel Xeon).", "phonopy, phonon density of states from given force constants (30 atoms): 2 s on 4 vCPUs (Intel Xeon).", "phonopy, phonon dispersion from given force constants (30 atoms): 2 s on 4 vCPUs (Intel Xeon).", "Together these used 13 vCPU-hours."]}}